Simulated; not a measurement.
{"formula": "LaAlGe", "space_group": "I4_1md", "property": "dilute substitutional solute", "of": {"solute": "B", "on_the_site_of": "Ge"}, "method": {"name": "r²SCAN supercell, relaxed in a fixed cell and corrected for its strain", "program": "dft", "known_error": "In pure non-magnetic metals, plain r²SCAN missed 22 measured heats of solution by 0.13 eV on average and up to 0.5, 32 changes of volume by 0.6 Å³ and up to 3.8, with transition metals' the worst, and 18 bindings with a vacancy by 0.07 eV and up to 0.2, and all three heats at saturation were 0.3 to 0.7 eV too high; no compound was checked."}, "notes": ["One atom of B took the place of one of Ge in a supercell of 54 atoms that repeats every 11.9 Å, and the atoms were relaxed in the fixed cell."], "structure": {"cell": {"a": 4.377, "c": 14.759}, "sites": [["La", "4a", 0, 0, 0], ["Al", "4a", 0, 0, 0.4167], ["Ge", "4a", 0, 0, 0.5837]], "relaxed_in": "r²SCAN", "starting_structure": "a measured one from the Crystallography Open Database"}, "values": {"replaces": "Ge", "heat_of_solution_from_its_element_eV": 0.18, "chemical_potential_of_the_replaced_atom_for_that_heat_from_its_element_eV": -1.18, "heat_of_solution_at_saturation_eV": 0.78, "change_of_volume_Å3_per_solute_atom": -13.2}, "ground_state": {"method": "r²SCAN", "program": "dft", "energy_above_hull_meV_per_atom": 0, "magnetic_order": "none"}, "notes_on_the_results": {"notes": ["Its heat of solution on Ge is 0.18 eV, counted from α-rhombohedral B (space group R-3m). That is for the growth of the host that favours the solute most, with a chemical potential, counted from the element at 0 K, of −1.18 eV for Ge, in equilibrium with solid LaAl₂ from the Materials Project and solid La₃Al₂Ge₂ from our own calculations. At saturation the heat on Ge is 0.78 eV, with chemical potentials, counted from the elements at 0 K, of −0.59 eV for B and −1.18 eV for Ge, in equilibrium with solid LaAl₂ from the Materials Project, solid LaB₆ from the Materials Project and solid La₃Al₂Ge₂ from our own calculations. That heat depends on how stable solid La₃Al₂Ge₂ really is, for which only a predicted structure was used. The higher the heat at saturation, the less dissolves there. The other elements' sites weren't calculated, and may be cheaper.", "Relaxing moves the nearest atoms: 3 Al by 0.28 Å inwards. The B stays on the site, and as nearest neighbours has 3 Al at 2.19 to 2.23 Å. By the cell's stress and the host's bulk modulus, each atom of B would shrink the crystal by 13.2 Å³, or 56% of a mean atom's volume. For the fixed cell's strain, 0.02 eV has been taken off its energy there. This state has no moments, and no run started with one on the solute.", "No site between the atoms was calculated, and B usually prefers one in a metal. The cell was relaxed again after the B had been pushed 0.3 Å off its place, so that no symmetry could hold it. That gained no more than 0.02 eV. A lower form may still have been missed. Zero-point motion and the entropy of vibrations are left out."]}, "run_times": {"this_property": ["Choice of a supercell: 2 s on 16 vCPUs (AMD EPYC).", "r²SCAN single point, 3 runs (6 atoms, 1,125 k-points): 16 to 19 s each on 4 vCPUs (AMD EPYC), summing to 51 s.", "r²SCAN single point (54 atoms, 5×5×5 k-mesh): 90 s on 16 vCPUs (AMD EPYC).", "r²SCAN relaxation in a fixed cell, 3 runs (54 atoms, 16 k-points): from 29 s to 64 s (both of those: 5 steps) on 16 vCPUs (AMD EPYC), summing to 2.1 min.", "Together these used 62 vCPU-minutes.", "Its runs, timed or not, include those on the perfect crystal, but not any shared ones behind its elements' energies and its competing phases."]}}